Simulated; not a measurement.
{"formula": "Pu2O2Cl5", "space_group": "Cmmm", "property": "orbital make-up of the electronic states", "method": {"name": "r²SCAN+U (U = 1 eV on Pu), with Löwdin's projections of the states", "program": "dft", "known_error": "We haven't tested it with a U on an f shell, and without a U another choice of orbitals often changes a share by 10 to 60% of itself, and typically moves a centre by 0.1 eV, or by 0.3 for an early metal's d and 0.7 for a metal's p."}, "notes": ["The DFT code projects the states on free atoms' orbitals, made orthogonal by Löwdin's method, and our own script averages over energy, so counts and shares are approximate.", "A shell's centre is the mean energy of the middle 80% of its filled states, over all its element's atoms, and its marks are the means around their 10% and 90% points. Its count includes its share of the bonds, so a formally empty shell has one too.", "What a shell has below the lowest energy that is counted, as in the 2s bands of N, O and F, is left out, so its count can be short.", "Energies are from the Fermi level, and states are counted down to −12 eV. A shell may have gaps between its marks, so its centre is a mean and needn't be a level. Weight in a distant band can pull a mark far out, and the centre too.", "The U lowers the filled states of the shell that it acts on and raises the empty ones, so these figures depend on its size.", "In reality the 5f states of Pu are much changed by spin–orbit coupling and by correlation, which are left out, so their figures are only a rough guide.", "Densities of states are of both spins, and are converged to about 5%, except beside narrow peaks and in dips. Those at the Fermi level are averaged over about 0.1 eV, so beside a steep edge they take in its tail.", "The rest of the states lies in shells that aren't named, such as most elements' outer s, or in no orbital, as between the atoms. Most metals' empty p shells aren't projected on, so their neighbours' counts and shares take in part of that weight.", "The d shell of Pu is wide enough to take in part of the neighbours' states, so its weight in the filled states and at the Fermi level can be too high.", "The remaining notes are on the crystal's structure and ground state.", "r²SCAN+U can choose the wrong magnetic order, or give one to a crystal that really has none."], "caution": "The crystal's structure or ground state is in some doubt; see the notes after the results.", "structure": {"cell": {"a": 8.363, "b": 14.096, "c": 4.092}, "sites": [["Pu", "4i", 0, 0.1937, 0], ["O", "4j", 0, 0.1937, 0.5], ["Cl", "2a", 0, 0, 0], ["Cl", "8p", 0.1866, 0.3555, 0]], "relaxed_in": "r²SCAN+U (U = 1 eV on Pu)", "starting_structure": "a calculated one, made by putting other elements into a structure from the Materials Project or the Crystallography Open Database and relaxing it with the learned potential PET-OMat"}, "values": {"filled_shells": {"Pu 6d": {"electrons_per_atom": 1.5, "centre_eV": -3.22, "lower_mark_eV": -4.3, "upper_mark_eV": -1.5}, "Pu 5f": {"electrons_per_atom": 4.7, "centre_eV": -2.16, "lower_mark_eV": -3.7, "upper_mark_eV": -1.0}, "O 2p": {"electrons_per_atom": 4.4, "centre_eV": -3.4, "lower_mark_eV": -4.8, "upper_mark_eV": -1.7}, "Cl 3p": {"electrons_per_atom": 5.3, "centre_eV": -1.84, "lower_mark_eV": -3.4, "upper_mark_eV": -0.8}}, "states_at_the_fermi_level_per_eV_per_atom": 0.048, "mean_states_per_eV_per_atom_in_ranges_from_the_fermi_level": {"−1.5 to 0 eV": 1.16, "−0.3 to 0 eV": 0.055, "0 to 0.3 eV": 0.052, "0 to 1.5 eV": 0.41}, "shares_at_the_fermi_level_percent": {"Pu 5f": 53, "O 2p": 23, "Cl 3p": 13, "Pu 6d": 2, "the rest": 8}, "states_at_the_fermi_level_per_eV_per_atom_of_its_element": {"Pu 6d": 0.005, "Pu 5f": 0.12, "O 2p": 0.05, "Cl 3p": 0.011}}, "ground_state": {"method": "r²SCAN+U", "program": "dft", "energy_above_hull_meV_per_atom": 71, "magnetic_order": "ferromagnetic", "kind_of_order_is_decided_in_this_method": false}, "notes_on_the_results": {"notes": ["Within 1.5 eV of the Fermi level the density of states, per eV and atom and averaged over about 0.1 eV, is highest (2.65) at −1.40 eV. It stays above half of that from −2.18 to −0.68 eV, which reaches beyond those 1.5 eV. Within 1.5 eV of the Fermi level it is lowest (0.048) at the Fermi level.", "The remaining notes are on the crystal's structure and ground state.", "The ground state's moments on plutonium are the spins alone, without the orbital moments that spin–orbit coupling brings. The real moments on plutonium, and their order, may be quite different, or they may vanish.", "The magnetic order is undecided, since the lowest states are too close to rank with confidence.", "An order of the f orbitals shifts atoms by up to 0.03 Å, which is averaged out in the structure that is given.", "The electrons with a U may settle in several states, and this is the lowest that a search found in this cell.", "The crystal comes out as a metal with its U, which suits insulators: a U favours moments, and an order of charges or orbitals that would open a gap can be missed."]}, "run_times": {"this_property": ["r²SCAN+U single point with density of states (9 atoms, 225 k-points, 1,296-point k-mesh for the density of states, spin-polarised): 2.7 min on 16 vCPUs (Intel Xeon)."]}}